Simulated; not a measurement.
{"formula": "V4O5F7", "space_group": "P1", "property": "magnetic ground state among collinear orders", "method": {"name": "r²SCAN+U (U = 1 eV on V)", "program": "dft", "known_error": "On oxides and halides with a U in our tests, it told rightly whether a magnet has a net moment or is an antiferromagnet in 158 of 184, missed measured ordered moments by 0.3 μB on average, and gave an order to 10 of 11 that really have none. Its competing phases and elements may have used any of our builds. Put on one zero, their energies agreed within 0.13 meV per atom in nine of ten, but about one magnetic run in fifty ended in another state."}, "notes": ["The moments are spins alone, and a site's is that within a sphere whose radius is about 0.4 of its atom's shortest bond.", "A label such as V2 counts that element's sites, in the structure's order.", "In our tests on five chlorides and bromides, the gap in r²SCAN with a U was up to 1.5 eV too narrow. We have tested no fluoride, whose gap may be several eV too narrow.", "A U can give moments to a compound with one d electron that really has none, as it does the metal SrVO₃, and VO₂, whose ions really pair.", "With a U, an order of the d orbitals can distort a crystal far more than it really does."], "caution": "Some of these results are doubtful; see the notes after them.", "values": {"magnetic_order": "antiferromagnetic", "kind_of_order_is_decided_in_this_method": true, "net_moment_μB_per_formula_unit": 0.0, "site_moments_μB": {"V2": [0.78, -0.78], "V4": [0.73, -0.73], "V3": [0.74, -0.74], "O5": [0.14, -0.14], "O1": [0.14, -0.14], "O3": [0.15, -0.15]}, "list_of_orders": [{"order": "the ground state's order (spins opposed in none of the V2–V3 pairs at 3.51 Å, none of the V3–V4 pairs at 3.54 Å, all of the V2–V3 pairs at 3.75 Å, all of the V3–V4 pairs at 3.83 Å and all of the V2–V4 pairs at 4.99 Å)", "energy_meV_per_magnetic_atom": -3.1}, {"order": "spins opposed in none of the V2–V3 pairs at 3.51 Å, none of the V3–V4 pairs at 3.54 Å, all of the V2–V3 pairs at 3.75 Å, all of the V3–V4 pairs at 3.83 Å and none of the V2–V4 pairs at 4.99 Å", "energy_meV_per_magnetic_atom": -2.7}, {"order": "spins opposed in none of the V2–V3 pairs at 3.51 Å, none of the V3–V4 pairs at 3.54 Å, none of the V2–V3 pairs at 3.75 Å, none of the V3–V4 pairs at 3.83 Å and all of the V2–V4 pairs at 4.99 Å", "energy_meV_per_magnetic_atom": -0.1}, {"order": "parallel spins", "energy_meV_per_magnetic_atom": 0}, {"order": "spins opposed in all of the V2–V3 pairs at 3.51 Å, all of the V3–V4 pairs at 3.54 Å, all of the V2–V3 pairs at 3.75 Å, all of the V3–V4 pairs at 3.83 Å and all of the V2–V4 pairs at 4.99 Å", "energy_meV_per_magnetic_atom": 43}]}, "structure": {"cell": {"a": 5.102, "b": 5.274, "c": 8.933, "alpha": 73.2, "beta": 89.78, "gamma": 61.09}, "sites": [["V", "1a", 0, 0, 0], ["V", "1a", 0.204, 0.5708, 0.7537], ["V", "1a", 0.5059, 0.0668, 0.5], ["V", "1a", 0.7807, 0.517, 0.2591], ["O", "1a", 0.1322, 0.2866, 0.3465], ["O", "1a", 0.1992, 0.8127, 0.8826], ["O", "1a", 0.6217, 0.305, 0.4122], ["O", "1a", 0.8424, 0.7998, 0.0863], ["O", "1a", 0.8478, 0.7924, 0.669], ["F", "1a", 0.1613, 0.3016, 0.9323], ["F", "1a", 0.2923, 0.2707, 0.6459], ["F", "1a", 0.3179, 0.8212, 0.1682], ["F", "1a", 0.3545, 0.7752, 0.592], ["F", "1a", 0.6672, 0.3007, 0.8419], ["F", "1a", 0.6973, 0.7981, 0.3768], ["F", "1a", 0.7661, 0.3118, 0.1206]], "relaxed_in": "r²SCAN+U (U = 1 eV on V)", "starting_structure": "a calculated one from the Alexandria database"}, "ground_state": {"method": "r²SCAN+U", "program": "dft", "energy_above_hull_meV_per_atom": 5}, "notes_on_the_results": {"notes": ["By their coarse meshes of k-points, the list's energies can be several meV off.", "The crystal's relaxation began in space group C2 with 16 atoms in the primitive cell, and didn't keep that symmetry.", "Spins are parallel out to 3.54 Å, and opposed in all of the V2–V3 pairs at 3.75 Å and in all of the V3–V4 pairs at 3.83 Å. The spins form alternating (012) layers, 3.7 Å apart. The pairs that O or F bridges at over 140° are V–O–V at 3.51 Å (158°) and 3.54 Å (161 to 163°), all parallel; V–F–V at 3.75 Å (150°) and 3.83 Å (163°), all opposed; and V–F–V at 3.85 Å (154°), all parallel.", "This is the lowest state found from 33 collinear starts. The list's distances and energies, per magnetic atom, are from rougher runs with fewer k-points, on the structure relaxed from parallel spins. With the full k-points, and relaxed only where that promised a gain, this state lies 3.1 meV per magnetic atom below parallel spins. Relaxing this order promised next to no gain, so its structure is the one to which the parallel start relaxed. The list leaves out further states, from +11.0 up. The atoms that count as magnetic here are 3/4 of the V.", "The electrons with a U may settle in several states, and this is the lowest that a search found in this cell. The orbitals with a U have less symmetry than the starting structure, and the atoms were free to follow."]}}